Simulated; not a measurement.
{"formula": "CaPd7Bi2", "space_group": "I4/mmm", "property": "Bader charges", "method": {"name": "r²SCAN, with Bader's analysis of the density", "program": "our DFT code", "known_error": "In our tests on over 100 crystals, our DFT code's and VASP's mean charges of an element differed by 0.01 e in the median, and by about 0.3 e at most, in perchlorates, where our DFT code's match a calculation with all the electrons."}, "notes": ["Sites are numbered by element in the order of the structure's list, and are given only where an element's atoms differ by 0.05 e or more.", "A Bader charge is not an oxidation state: in a salt it's usually smaller, and in an alloy it also counts how the atoms share the space.", "Our own script averages the atoms' charges, and gives any maximum of the density on a bond between two like atoms of a non-metal or metalloid to those atoms.", "Electrons between the atoms, as in an electride, count as an atom's unless the density has a maximum there.", "The values leave out spin–orbit coupling."], "structure": {"cell": {"a": 4.044, "c": 23.543}, "sites": [["Ca", "2a", 0, 0, 0], ["Pd", "2b", 0, 0, 0.5], ["Pd", "4d", 0, 0.5, 0.25], ["Pd", "8g", 0, 0.5, 0.0891], ["Bi", "4e", 0, 0, 0.3321]], "relaxed_in": "r²SCAN", "starting_structure": "a calculated one from the Alexandria database"}, "values": {"mean_charges_e": {"Ca": 1.33, "Pd": -0.35, "Bi": 0.56}, "charges_of_unlike_sites_e": {"Pd1": -0.48, "Pd2": -0.25, "Pd3": -0.36}, "mean_basin_volumes_Å3": {"Ca": 11.3, "Pd": 19.6, "Bi": 22.2}}, "ground_state": {"method": "r²SCAN", "program": "our DFT code", "energy_above_hull_meV_per_atom": 64, "magnetic_order": "none"}, "run_times": {"this_property": ["Our DFT code, r²SCAN single point with Bader charges (10 atoms, 576 k-points): 35 s on 4 vCPUs (Intel Xeon)."]}}